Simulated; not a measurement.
{"material": "amorphous Sn₆₀Zn₂₂In₁₂Zr₆ oxide", "family": "amorphous oxide semiconductors", "design": {"base": "Sn", "second": "Zn", "second_percent": 22, "third": "Zr", "third_percent": 6, "fourth": "In", "fourth_percent": 12}, "nominal_atomic_percent": {"In": 4.41, "O": 63.24, "Sn": 22.06, "Zn": 8.09, "Zr": 2.21}, "method": "One cell of this glass, which learned potentials quenched from the melt and DFT then relaxed. One cell's values scatter about the glass's. Springs kept the hot anions from pairing. So fast a quench leaves more disorder than a real glass has, and the composition may really crystallise or unmix. VASP then calculated the cells in r²SCAN+rVV10 at one k-point, without spin. A cell counts as relaxed if no force is over 0.15 eV/Å. A learned potential proposes how the ions follow a strain or a field, and directions in which it slides are pinned. That can leave one cell's modulus a fifth too high. The moduli are Voigt's averages, an upper bound. Neighbours are counted within 1.32 times the cation's usual distance to its three nearest anions, and their means are over the cations. The mean bond length averages each kind of bond's median. The formation energy is from the elements' crystals and molecules, whose runs had their own cutoff and k-meshes, with no correction. The electrons' responses are plain r²SCAN's. The spectrum is of independent electrons on a finer mesh, with the empty bands raised by HSE06's shift. Tauc's line is fitted where α is 30,000 to 200,000 per cm, and no gap is given where it ends well below the cells' lowest transitions. The index is at 633 nm, from ε∞ in a finite field, with that spectrum's dispersion.", "check_against_measurements": {"summary": "Against measurements on dense films and bulk glasses of oxides and oxynitrides, this method's mean error, and its root-mean-square error in a change, were: density 1% low and 5% (45 cases); Young's modulus 18% low and 21% (29 cases); index 1% high and 3% (34 cases); dielectric constant κ 3% low and 37% (76 cases); Tauc gap 13% low and 23% (31 cases, and 1 with no value). Over amorphous materials of all sorts, they were 1% high and 2% for 50 bond lengths, and 1% high and 13% for 53 coordination numbers. No formation energy or thermal conductivity was compared.", "properties": {"density": {"bar": "met", "least_change_taken_as_resolved": "12%"}, "Young's modulus": {"bar": "missed, with an error in a change of 21% (23% among films), against a bar of 11% and 64% for predicting no change", "least_change_taken_as_resolved": "26%"}, "refractive index": {"bar": "missed, with an error in a change of 4.1% among films, against a bar of 3.5% and 19% for predicting no change", "least_change_taken_as_resolved": "7%"}, "dielectric constant κ": {"bar": "missed, with an error in a change of 37% (45% among films), against a bar of 15% and 90% for predicting no change", "least_change_taken_as_resolved": "57%"}, "mean bond length": {"bar": "missed, with an error in a change of 2.7% among films, against a bar of 2% and 22% for predicting no change", "least_change_taken_as_resolved": "4%"}, "mean coordination number": {"bar": "missed, with an error in a change of 13% (15% among films), against a bar of 10% and 69% for predicting no change", "least_change_taken_as_resolved": "17%"}}}, "atoms_in_the_cell": {"In": 4, "O": 62, "Sn": 22, "Zn": 8, "Zr": 2}, "density_g_per_cm3": 6.091, "youngs_modulus_gpa": 106.855, "mean_coordination": 5.444, "mean_bond_length_angstrom": 2.059, "formation_energy_ev_per_atom": -1.832, "bulk_modulus_gpa": 99.945, "shear_modulus_gpa": 40.42, "failures": [], "structure_from_the_learned_potential": {"cubic_cell_side_angstrom": 10.929, "positions_angstrom": {"In": [[2.035, 9.116, 7.128], [2.047, 4.801, 6.986], [1.066, 2.741, 0.986], [8.025, 1.413, 7.104]], "O": [[3.681, 6.641, 10.497], [3.275, 7.535, 2.893], [9.907, 7.199, 10.306], [5.857, 4.908, 10.912], [5.229, 4.277, 5.043], [10.639, 4.189, 2.219], [7.56, 5.67, 3.553], [0.261, 8.183, 6.512], [3.246, 6.126, 5.877], [5.167, 9.809, 2.11], [5.51, 0.26, 7.922], [7.159, 3.36, 2.45], [3.123, 4.327, 8.765], [1.285, 6.14, 8.465], [6.648, 2.078, 5.673], [8.537, 5.055, 0.817], [1.338, 6.598, 0.711], [5.52, 10.333, 4.897], [5.304, 7.326, 4.488], [7.833, 1.937, 0.113], [0.456, 4.782, 5.686], [6.394, 8.133, 7.056], [7.397, 6.465, 9.197], [2.473, 4.362, 3.814], [9.535, 0.123, 6.426], [4.698, 2.537, 10.06], [2.934, 0.132, 8.773], [9.651, 2.768, 7.556], [0.309, 9.946, 4.044], [9.607, 5.74, 7.754], [4.436, 2.035, 1.988], [8.76, 9.461, 3.654], [0.079, 4.392, 10.492], [10.141, 1.75, 1.027], [5.128, 5.778, 7.763], [10.878, 10.134, 0.613], [8.216, 9.69, 0.237], [1.482, 10.928, 6.393], [2.607, 3.98, 0.539], [9.923, 7.351, 2.402], [3.376, 1.459, 4.892], [6.893, 2.955, 8.275], [0.462, 1.972, 5.266], [2.831, 10.465, 2.98], [5.809, 8.428, 10.084], [8.962, 8.429, 8.063], [4.869, 4.985, 2.42], [3.111, 9.557, 0.13], [7.477, 4.942, 6.331], [4.258, 2.542, 7.149], [1.424, 2.082, 2.96], [5.383, 0.076, 10.693], [3.774, 8.35, 8.123], [7.975, 0.488, 8.958], [9.221, 3.495, 4.52], [1.094, 8.877, 9.006], [10.856, 0.569, 9.175], [3.364, 8.87, 5.575], [6.974, 7.487, 1.79], [2.267, 1.197, 0.118], [8.74, 7.533, 5.42], [1.427, 2.687, 7.95]], "Sn": [[1.631, 0.514, 4.356], [5.464, 6.446, 9.653], [3.882, 0.258, 1.317], [0.484, 3.616, 4.068], [0.18, 1.312, 7.201], [10.371, 6.039, 0.933], [4.931, 0.886, 6.009], [3.881, 5.836, 3.934], [2.107, 5.409, 10.181], [5.687, 3.999, 7.035], [8.172, 7.57, 3.454], [1.419, 10.432, 10.2], [4.596, 9.81, 9.215], [3.142, 2.247, 8.88], [4.661, 7.501, 6.457], [6.674, 5.489, 1.699], [10.682, 7.449, 8.439], [6.375, 1.561, 9.664], [8.83, 3.162, 1.42], [9.866, 9.309, 5.448], [7.882, 6.856, 7.228], [4.293, 9.128, 3.792]], "Zn": [[10.013, 4.18, 8.911], [2.926, 7.757, 1.03], [6.48, 9.231, 0.905], [9.564, 4.391, 6.275], [4.485, 3.64, 0.817], [10.425, 9.342, 2.318], [3.525, 2.785, 3.476], [8.201, 8.165, 9.926]], "Zr": [[7.245, 3.834, 4.428], [9.266, 0.329, 10.586]]}}, "structure_relaxed_by_dft": {"cubic_cell_side_angstrom": 10.914, "positions_angstrom": {"In": [[2.043, 9.103, 7.123], [2.038, 4.803, 6.977], [1.064, 2.733, 0.984], [7.999, 1.392, 7.097]], "O": [[3.676, 6.633, 10.489], [3.266, 7.524, 2.897], [9.893, 7.204, 10.296], [5.849, 4.898, 10.891], [5.207, 4.267, 5.027], [10.613, 4.199, 2.224], [7.56, 5.646, 3.541], [0.275, 8.165, 6.502], [3.233, 6.136, 5.866], [5.164, 9.801, 2.105], [5.518, 0.237, 7.896], [7.146, 3.348, 2.427], [3.129, 4.323, 8.752], [1.293, 6.136, 8.457], [6.63, 2.069, 5.661], [8.522, 5.061, 0.802], [1.337, 6.585, 0.728], [5.534, 10.329, 4.856], [5.32, 7.316, 4.472], [7.844, 1.968, 0.091], [0.448, 4.784, 5.677], [6.399, 8.136, 7.023], [7.384, 6.45, 9.175], [2.457, 4.363, 3.807], [9.515, 0.113, 6.414], [4.689, 2.533, 10.049], [2.941, 0.123, 8.743], [9.619, 2.754, 7.545], [0.305, 9.919, 4.038], [9.599, 5.72, 7.754], [4.441, 2.032, 1.992], [8.719, 9.455, 3.672], [0.076, 4.371, 10.481], [10.123, 1.74, 1.046], [5.118, 5.776, 7.74], [10.876, 10.121, 0.618], [8.217, 9.68, 0.252], [1.474, 10.906, 6.381], [2.605, 3.975, 0.548], [9.882, 7.349, 2.416], [3.372, 1.44, 4.882], [6.877, 2.957, 8.257], [0.46, 1.969, 5.257], [2.821, 10.444, 2.966], [5.814, 8.418, 10.07], [8.95, 8.421, 8.044], [4.865, 4.978, 2.42], [3.117, 9.545, 0.125], [7.454, 4.933, 6.311], [4.252, 2.52, 7.147], [1.424, 2.078, 2.954], [5.383, 0.084, 10.68], [3.784, 8.329, 8.116], [7.964, 0.483, 8.956], [9.204, 3.475, 4.516], [1.098, 8.86, 8.996], [10.842, 0.562, 9.161], [3.384, 8.888, 5.572], [6.945, 7.483, 1.796], [2.273, 1.206, 0.096], [8.745, 7.492, 5.417], [1.414, 2.685, 7.943]], "Sn": [[1.624, 0.507, 4.346], [5.452, 6.436, 9.635], [3.88, 0.264, 1.313], [0.476, 3.612, 4.066], [0.171, 1.309, 7.187], [10.346, 6.049, 0.944], [4.926, 0.867, 5.998], [3.87, 5.828, 3.928], [2.105, 5.401, 10.172], [5.666, 3.99, 7.017], [8.125, 7.562, 3.471], [1.426, 10.413, 10.183], [4.606, 9.797, 9.201], [3.131, 2.242, 8.87], [4.664, 7.492, 6.443], [6.666, 5.483, 1.693], [10.669, 7.435, 8.429], [6.374, 1.578, 9.66], [8.827, 3.177, 1.409], [9.853, 9.28, 5.448], [7.872, 6.837, 7.217], [4.295, 9.117, 3.778]], "Zn": [[9.983, 4.153, 8.902], [2.916, 7.756, 1.035], [6.479, 9.234, 0.908], [9.533, 4.393, 6.261], [4.48, 3.64, 0.824], [10.396, 9.332, 2.316], [3.521, 2.785, 3.477], [8.174, 8.168, 9.907]], "Zr": [[7.224, 3.799, 4.409], [9.264, 0.334, 10.578]]}}, "run_times": ["melt and quench on the learned potential PET-MAD-S 1.6 (with VASP's single points, to correct its pressure), 6 runs (98 to 103 atoms): 2,655 to 5,039 s each on 16 vCPUs (AMD EPYC, Intel Xeon).", "r²SCAN+rVV10 relaxation in VASP, 6 runs (98 to 103 atoms): 940 to 3,104 s each on 16 vCPUs (AMD EPYC).", "r²SCAN response to a field in VASP, 4 runs (98 to 103 atoms): 1,878 to 3,790 s each on 16 vCPUs (AMD EPYC).", "r²SCAN+rVV10 force constants in VASP, 4 runs (98 to 103 atoms): 1,629 to 2,992 s each on 16 vCPUs (AMD EPYC, Intel Xeon).", "r²SCAN+rVV10 elastic constants in VASP, 6 runs (98 to 103 atoms): 2,450 to 4,704 s each on 16 vCPUs (AMD EPYC).", "HSE06 levels in VASP, 4 runs (98 to 103 atoms): 317 to 492 s each on 16 vCPUs (AMD EPYC).", "r²SCAN optical spectrum in VASP, 4 runs (98 to 103 atoms): 1,482 to 2,334 s each on 16 vCPUs (AMD EPYC)."]}